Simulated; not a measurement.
{"property": "core-level binding energies and their shifts (XPS)", "surface": "bare Pd(111)", "species": "What this step leaves on the surface.", "step": "Dissociative adsorption, on bare Pd(111): WCl₅ dissociates at its bond to Cl", "equation": "WCl₅ → WCl₄* + Cl*", "notation": "A star marks what is bound to the surface.", "molecules": ["WCl₅, tungsten pentachloride"], "structure_from": "r²SCAN+rVV10 in our DFT code relaxed it, after a search with a learned potential. In that functional the step's energy is -3.90 eV, where a negative one is downhill. That doesn't show that the step occurs, and the product may have lower forms.", "series": ["Core levels after a step on several surfaces: WCl₅ dissociates at its bond to Cl, changing the surface", "Core levels after a step on bare Pd(111): MCl₅ dissociates at its bond to Cl, changing the central atom M"], "slab": "The slab was cut from the bulk crystal, with 4 atomic layers. The lowest 2 are held at the bulk's places. Here its cell has 64 Pd, W and 5 Cl in all, on 1.05 nm², which makes 0.95 of the added species per nm².", "definition": "A binding energy is the energy that takes one electron out of that atom's core shell, with the other electrons relaxed and the nuclei held, as in the main line of an X-ray photoelectron spectrum (XPS). It counts from the Fermi level. For a shift from a gas, the clean face's work function is added. A shift is this line less the other, so that a positive one is a higher binding energy. Its initial-state part is the change in the depth of the shell's Kohn–Sham level without a hole, and its final-state part is the rest, which is negative where the hole is better screened. Satellites, multiplets and vibrations are left out.", "method": "Plane-wave PAW DFT in VASP 6.6.1, in r²SCAN, RPBE and PBEsol, all on that one structure, with a cutoff of 450 eV, real-space projectors, Gaussian smearing of 0.15 eV, a shifted 3×3 mesh, and the Coulomb kernel cut off across the vacuum. The PAW files are Pd, W_sv_GW and Cl_GW. Each energy is the difference of two self-consistent total energies, with and without the hole (ΔSCF). The hole is spherical and has no spin, and the rest of the core is frozen. The runs have no spin. The electron goes to the Fermi level. Our own classical correction, for a charge and its mirror image with the calculated dipole, takes out the repulsion of the hole's periodic images. Charges are Bader's, from critic2, and count the hole's own. They're only a rough guide to a shift, since a hole makes its atom's basin swell, and the border between two atoms of one element moves easily. So a species' gain of Bader electrons overstates what the hole draws from the slab, most of all where its atom is bonded to the surface. A bond here is a distance within about 0.4 Å of the sum of two covalent radii.", "scale": "The calculation gives only differences, so each functional is made to match one measured line of each element, which no shift depends on: W 4f7/2 at 31.4 eV from the Fermi level in tungsten (as given by the X-Ray Data Booklet); Cl 2p3/2 at 207.39 eV in HCl gas (as given by Beach, 1985); Pd 3d5/2 at 335.08 eV from the Fermi level in palladium (as given by NIST Technical Note 1289).", "known_errors": "Our lab check was on faces of metals, clean and with atoms or small molecules. r²SCAN missed 19 measured shifts of the substrate's own top atoms by 0.07 eV on average, or 20% of their mean size (RPBE by 0.06 eV and PBEsol by 0.06 eV), and by 0.1 at most, and had the right sign in 15 of the 15 of 0.2 eV or more. It missed 34 binding energies by 0.20 eV on average, or 0.05% (RPBE by 0.26 eV and PBEsol by 0.27 eV), and by 0.7 at most. In a change of those from one species or surface to another it missed by 0.29 eV, or 23% of the changes' mean size. That met our own marks. It had no case like this one, with such a species on this sort of substrate, so these values' errors may be larger. A transition metal's own line in a compound is less sure: r²SCAN missed 6 measured shifts of Ti, Cr, Fe and Co between gases by 0.45 eV on average, or 18% (HSE06 by 0.30 eV). The scale of W is set in a metallic crystal, and carries over to other materials less well. On such scales r²SCAN's binding energies of gases were off from measurements by -0.1 to +0.1 eV for Sn, -1.2 to -0.3 eV for Ti, -1.1 to -0.3 eV for Cr, +0.3 to +0.4 eV for Fe and +0.2 to +0.9 eV for Co (at most 0.3%), and no other element was tested. A distance between such a line and another element's has that error too, and shifts between like compounds should be surer. On the molecules by which we chose the PAW files, r²SCAN's shifts differed on average from those of all-electron PySCF, whose whole core relaxes, by 0.07 eV for W (1%; 4 molecules; 0.03 eV in the final-state part alone), 0.09 eV for Cl (3%; 7 molecules; 0.03 eV in the final-state part alone) and 0.12 eV for Pd (in a shift of only 0.0; 2 molecules; 0.01 eV in the final-state part alone). In tests on Al, Cu or Ru, a line moved by 0.02 eV on average and 0.07 at most with the holes twice as far apart, at the same coverage (6 holes, in PBEsol); by 0.01 eV on average and 0.02 at most with a finer k-mesh (6 holes, in PBEsol); by 0.04 eV on average and 0.14 at most with a cutoff of 600 eV and exact projectors (6 holes, in r²SCAN). At the top of a tall species the holes' distance moved one by 0.11 eV. No thicker slab of a metal was tested. No shift of a surface species from a free molecule was checked against measurements, and such a one also has the error of the face's vacuum level. The lines are for this coverage, and include the field of the species in the other cells. In three PBEsol tests outside metals, a quarter of the coverage moved a line by 0.14 to 0.37 eV, or 14 to 27% of the species' change to the vacuum level. A line also depends on its structure: bonds 0.02 Å shorter moved one molecule's Hf 4f by 0.22 eV.", "substrate": {"about": "Its own lines are of a hole in a supercell of 64 atoms of the bulk crystal, at the slab's calculated lattice. The scales' crystals have lattices of their own, so even a pure metal's line can differ a little from the one that sets its scale.", "binding_energy_eV": {"Pd 3d5/2": {"r²SCAN": 335.09, "RPBE": 335.09, "PBEsol": 335.09}}, "clean_face's_work_function_eV": {"r²SCAN": 5.28, "RPBE": 5.08, "PBEsol": 5.4}, "work_function_with_the_species_in_r²SCAN_eV": 5.46}, "lines": [{"line": "W 4f7/2", "atom": "W1", "which_is": "W in Cl4W, bonded to 4 Cl, and to 4 Pd of the surface", "atoms_like_it_with_itself": 1, "bond_lengths_ang": {"Cl": [2.3, 2.38, 2.39, 2.42], "surface Pd": [2.45, 2.48, 2.88, 2.91]}, "height_over_the_clean_face's_outermost_heavy_atom_ang": 1.9, "binding_energy_eV": {"r²SCAN": 32.7, "RPBE": 32.62, "PBEsol": 32.61}, "shifts": [{"from": "free WF6's W bonded to 6 F", "eV": {"r²SCAN": -7.89, "RPBE": -7.48, "PBEsol": -7.17}, "initial-state_part_in_r²SCAN_eV": -3.32, "final-state_part_in_r²SCAN_eV": -4.57}], "in_r²SCAN": {"bader_charge_without_and_with_the_hole_e": [1.78, 1.3], "species'_gain_of_bader_electrons_with_the_hole": 1.28, "correction_for_the_hole's_images_already_included_eV": 0.0}}, {"line": "Cl 2p3/2", "atom": "Cl2", "which_is": "Cl, bonded to 3 Pd of the surface", "atoms_like_it_with_itself": 1, "bond_lengths_ang": {"surface Pd": [2.44, 2.44, 2.44]}, "height_over_the_clean_face's_outermost_heavy_atom_ang": 1.8, "binding_energy_eV": {"r²SCAN": 197.96, "RPBE": 198.06, "PBEsol": 198.11}, "shifts": [{"from": "free HCl's Cl bonded to H", "eV": {"r²SCAN": -4.15, "RPBE": -4.26, "PBEsol": -3.88}, "initial-state_part_in_r²SCAN_eV": 0.6, "final-state_part_in_r²SCAN_eV": -4.75}], "in_r²SCAN": {"bader_charge_without_and_with_the_hole_e": [-0.39, 0.01], "species'_gain_of_bader_electrons_with_the_hole": 0.68, "correction_for_the_hole's_images_already_included_eV": 0.0}}, {"line": "Cl 2p3/2", "atom": "Cl3", "which_is": "Cl in Cl4W, bonded to W, and to Pd of the surface", "atoms_like_it_with_itself": 3, "bond_lengths_ang": {"W": [2.42], "surface Pd": [2.57]}, "height_over_the_clean_face's_outermost_heavy_atom_ang": 2.4, "binding_energy_eV": {"r²SCAN": 198.16, "RPBE": 198.24, "PBEsol": 198.26}, "shifts": [{"from": "free HCl's Cl bonded to H", "eV": {"r²SCAN": -3.95, "RPBE": -4.08, "PBEsol": -3.73}, "initial-state_part_in_r²SCAN_eV": 0.5, "final-state_part_in_r²SCAN_eV": -4.45}], "in_r²SCAN": {"bader_charge_without_and_with_the_hole_e": [-0.48, 0.0], "species'_gain_of_bader_electrons_with_the_hole": 0.72, "range_of_the_like_atoms'_initial-state_shifts_from_this_one_eV": [-0.02, 0.05], "correction_for_the_hole's_images_already_included_eV": -0.01}}, {"line": "Cl 2p3/2", "atom": "Cl4", "which_is": "Cl in Cl4W, bonded to W", "atoms_like_it_with_itself": 1, "bond_lengths_ang": {"W": [2.3]}, "height_over_the_clean_face's_outermost_heavy_atom_ang": 2.9, "binding_energy_eV": {"r²SCAN": 198.08, "RPBE": 198.15, "PBEsol": 198.15}, "shifts": [{"from": "free HCl's Cl bonded to H", "eV": {"r²SCAN": -4.03, "RPBE": -4.16, "PBEsol": -3.84}, "initial-state_part_in_r²SCAN_eV": 0.24, "final-state_part_in_r²SCAN_eV": -4.27}], "in_r²SCAN": {"bader_charge_without_and_with_the_hole_e": [-0.47, 0.03], "species'_gain_of_bader_electrons_with_the_hole": 0.77, "correction_for_the_hole's_images_already_included_eV": -0.02}}, {"line": "Pd 3d5/2", "atom": "Pd5", "which_is": "surface Pd bonded to 9 Pd, and to W of the species", "atoms_like_it_with_itself": 2, "bond_lengths_ang": {"Pd": "2.67 to 2.89", "species W": [2.91]}, "height_over_the_clean_face's_outermost_heavy_atom_ang": 0.1, "binding_energy_eV": {"r²SCAN": 335.03, "RPBE": 335.0, "PBEsol": 334.98}, "shifts": [{"from": "the substrate's own line", "eV": {"r²SCAN": -0.05, "RPBE": -0.09, "PBEsol": -0.1}, "initial-state_part_in_r²SCAN_eV": -0.41, "final-state_part_in_r²SCAN_eV": 0.36}], "in_r²SCAN": {"bader_charge_without_and_with_the_hole_e": [0.01, 0.22], "range_of_the_like_atoms'_initial-state_shifts_from_this_one_eV": [0.0, 0.09], "correction_for_the_hole's_images_already_included_eV": 0.0}}, {"line": "Pd 3d5/2", "atom": "Pd6", "which_is": "surface Pd bonded to 9 Pd, and to W of the species", "atoms_like_it_with_itself": 2, "bond_lengths_ang": {"Pd": "2.67 to 2.89", "species W": [2.48]}, "height_over_the_clean_face's_outermost_heavy_atom_ang": -0.1, "binding_energy_eV": {"r²SCAN": 335.95, "RPBE": 335.87, "PBEsol": 335.83}, "shifts": [{"from": "the substrate's own line", "eV": {"r²SCAN": 0.87, "RPBE": 0.79, "PBEsol": 0.74}, "initial-state_part_in_r²SCAN_eV": 0.49, "final-state_part_in_r²SCAN_eV": 0.38}], "in_r²SCAN": {"bader_charge_without_and_with_the_hole_e": [-0.06, 0.11], "correction_for_the_hole's_images_already_included_eV": 0.0}}, {"line": "Pd 3d5/2", "atom": "Pd7", "which_is": "surface Pd bonded to 9 Pd, and to Cl of the species", "atoms_like_it_with_itself": 6, "bond_lengths_ang": {"Pd": "2.71 to 2.87", "species Cl": [2.57]}, "height_over_the_clean_face's_outermost_heavy_atom_ang": 0.1, "binding_energy_eV": {"r²SCAN": 334.94, "RPBE": 334.93, "PBEsol": 334.93}, "shifts": [{"from": "the substrate's own line", "eV": {"r²SCAN": -0.14, "RPBE": -0.16, "PBEsol": -0.16}, "initial-state_part_in_r²SCAN_eV": -0.29, "final-state_part_in_r²SCAN_eV": 0.15}], "in_r²SCAN": {"bader_charge_without_and_with_the_hole_e": [0.07, 0.24], "range_of_the_like_atoms'_initial-state_shifts_from_this_one_eV": [-0.16, 0.08], "correction_for_the_hole's_images_already_included_eV": 0.0}}], "agreement_of_the_functionals": {"shifts_whose_sign_they_agree_on": 6, "shifts_whose_sign_they_disagree_on": 0, "other_shifts_within_0.1_eV_of_zero_in_one_or_more": 1, "their_mean_span": "0.28 eV, or 9% of the shifts' mean size"}, "clean_face's_top_atoms'_binding_energies_in_r²SCAN_eV": ["Pd bonded to 9 Pd, 0.0 Å deep: 334.83", "Pd bonded to 12 Pd, 2.2 Å deep: 335.02"], "structure": {"about": "In Å, with z along the outward normal. The atoms with lines are numbered, and the rest of the species and the slab's nearest atoms follow.", "cell_ang": [[11.004, 0.0, 0.0], [-5.502, 9.529, 0.0], [0.0, 0.0, 20.0]], "atoms": ["W1 0.00 0.00 0.00", "Cl2 4.80 2.89 -0.06", "Cl3 2.27 -0.68 0.51", "Cl4 0.57 1.96 1.05", "Pd5 1.94 1.26 -1.76", "Pd6 -0.72 1.36 -1.94", "Pd7 3.41 -1.10 -1.76", "Cl -2.27 0.49 0.57", "Cl -0.56 -2.25 0.56", "Pd 4.79 1.24 -1.85", "Pd 3.35 3.71 -1.84", "Pd 6.23 3.71 -1.86", "Pd 0.71 -1.14 -2.04", "Pd -0.69 -3.45 -1.80", "Pd -2.09 2.11 -4.14", "Pd -2.05 3.72 -1.89", "Pd -3.42 1.30 -1.81", "Pd 0.69 2.11 -4.14", "Pd 2.09 -3.48 -1.90", "Pd 0.65 3.72 -1.86", "Pd -2.01 -1.05 -1.78", "Pd 4.82 -3.45 -1.89", "Pd -0.71 -0.28 -4.18", "Pd 6.19 -1.10 -1.88", "Pd 3.43 -2.65 -4.12", "Pd 4.80 -0.28 -4.07", "Pd 2.08 -0.26 -4.16", "Pd 3.43 2.10 -4.10"]}, "run_times": ["the ground state of a slab in VASP, in PBEsol and then RPBE and then r²SCAN (70 atoms): 2,350 s on 16 vCPUs (Intel Xeon).", "a core hole of a slab in VASP, in PBEsol and then RPBE and then r²SCAN, 7 runs (70 atoms): 2,268 to 7,440 s each on 16 vCPUs (AMD EPYC, Intel Xeon)."]}